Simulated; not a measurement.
{"formula": "Hg3TeS2", "space_group": "Cc", "property": "point defect", "of": {"defect": "Te vacancy"}, "method": {"name": "r²SCAN+rVV10 supercell at one k-point, searched from several starting structures in PBEsol, corrected for its size, and set against HSE06's band edges", "program": "VASP 6.6.1, with our DFT code for the band edges and the permittivity, and pydefect 0.10.1 for the correction", "known_error": "Seven anion vacancies' levels were 0.6 eV from measured ones on average; formation energies were 0.5 eV off for Schottky and Frenkel pairs, nearly all in halides, and a like calculation of neutral oxygen vacancies was 0.8 eV off; those tests had no host whose gap r²SCAN closes."}, "caution": "Some of these results are doubtful; see the notes after them.", "values": {"host_band_gap_eV": 0.12, "stable_charges": [2, 1, 0], "further_charges_may_be_stable": true, "transition_levels": [{"charges": "+2/+1", "above_valence_band_eV": 0.11, "below_conduction_band_eV": 0.01, "kind": "shallow donor"}, {"charges": "+1/0", "above_valence_band_eV": 0.12, "below_conduction_band_eV": 0.0, "kind": "shallow donor"}], "formation_energy_with_fermi_level_at_valence_band_top_eV": {"+2": 0.08, "+1": 0.19, "0": 0.31}, "formation_energy_with_fermi_level_in_mid_gap_eV": 0.2, "growth_for_these_energies": {"favours_the_defect": "most", "chemical_potentials_from_elements_at_0_K_eV": {"Te": -0.32}, "in_equilibrium_with": ["the phases into which the crystal would decompose, in its place", "elemental Hg", "solid HgTe from the Materials Project"]}, "opposite_growth": {"chemical_potentials_from_elements_at_0_K_eV": {"Te": 0.0}, "in_equilibrium_with": ["the phases into which the crystal would decompose, in its place", "elemental Te"], "adds_to_formation_energy_eV": 0.32}}, "structure": {"cell": {"a": 7.459, "b": 12.968, "c": 7.46, "beta": 109.43}, "sites": [["Hg", "4a", 0, 0.0798, 0], ["Hg", "4a", 0.0254, 0.2373, 0.5075], ["Hg", "4a", 0.0299, 0.3971, 0.0336], ["Te", "4a", 0.3967, 0.0842, 0.1377], ["S", "4a", 0.3907, 0.2595, 0.6401], ["S", "4a", 0.392, 0.4174, 0.1359]], "relaxed_in": "r²SCAN+rVV10", "starting_structure": "a calculated one from the Alexandria database"}, "ground_state": {"method": "r²SCAN+rVV10", "program": "our DFT code", "energy_above_hull_meV_per_atom": 43, "magnetic_order": "none"}, "notes_on_the_results": {"notes": ["Charges from +2 to 0 were calculated, in a supercell of 48 atoms whose images lie 11.4 Å apart. There, at one mean-value k-point, away from Γ, VASP relaxed eight defect structures with PBEsol, and then, with r²SCAN+rVV10, the best at each charge that the defect held. A relaxation stops, often at its first step in the second functional, once it is predicted to gain under 4 meV more in the first or 8 meV in the second, and that gain is counted. One that runs out of steps may have up to 50 meV left. The size correction (after Kumagai and Oba) uses a static permittivity taken as 22. In our DFT code's perturbation theory with r²SCAN a polar vibration is too near zero in frequency to fix the permittivity, and that vibration is taken as real and very soft. That functional gives this crystal next to no gap, so the permittivity is a rough one, from a coarse k-mesh that avoids the points of high symmetry.", "Aligned by the mean electrostatic potential, HSE06's valence-band top lies 0.24 eV below r²SCAN+rVV10's, and its conduction-band bottom 0.12 eV below r²SCAN+rVV10's, whose gap is 0.01 eV with the supercell's settings. Since its bands meet or nearly do, r²SCAN+rVV10's edges needn't be the same states as HSE06's, so whatever rests on them is rough. Spin–orbit coupling is left out, and may narrow that gap by up to a few tenths of an eV. Unless it is said below, a deep level stays put while those edges move, so its depth changes by that edge's shift.", "The level (+2/+1) is shallow: no deeper state of its electron was found by a search that began in PBEsol, and a hydrogen-like model with a calculated band mass of 0.098 free-electron masses binds it by roughly 0.011 eV. The level (+1/0) is shallow: no deeper state of its electron was found by a search that began in PBEsol, and a hydrogen-like model with a calculated band mass of 0.098 free-electron masses binds it by under 0.01 eV.", "At a charge of +2, its 4 nearest Hg (at first 2.79 to 2.83 Å away) move about 0.55 Å outwards.", "At a charge of 0 it or the atoms near it can rearrange, but the best such structure that was found misses being stable by 0.66 eV where it comes nearest: one Hg atom nearby moves 1.2 Å towards the site, and then has 1 Hg at 2.67 Å, 2 S at 2.80 Å and 1 Te at 3.05 Å, while one other Hg atom moves 0.7 Å towards the site.", "These energies put the crystal 43 meV per atom above its competing phases of other formulas, so it is taken as level with them, which narrows the chemical potentials' range or fixes them.", "No run was made at a negative charge, since the search stops where PBEsol shows no level of the defect's own for more electrons, so such a state isn't ruled out.", "The level (+2/+1) lies so near the valence-band top that the charge +2 may not be stable. With so narrow a gap in r²SCAN the bands are far from parabolic, so the band mass is rough, and so is a shallow level's depth. Only the nearest neighbours are listed, so longer bonds may be left out.", "The remaining notes are on the crystal's structure and ground state.", "The ground state's bands, in r²SCAN+rVV10, touch or overlap only slightly, and that functional can close a real gap."]}, "run_times": {"this_property": ["Our DFT code, r²SCAN single point, 2 runs (12 atoms): 14 s (3×3×3 k-mesh) and 5.9 min (288 k-points) on 4 vCPUs.", "Our DFT code, r²SCAN single point with band energies (12 atoms, 135 k-points, bands at 211 k-points): 4 s on one H100 GPU.", "Our DFT code, r²SCAN single point with band energies, 3 runs (12 atoms): from 24 s (135 k-points, bands at 16 k-points) to 31 s (135 k-points, bands at 15 k-points) on 4 vCPUs, summing to 82 s.", "Our DFT code, HSE06 single point with band energies, 2 runs (12 atoms, 60 k-points): 86 s (bands at 5 k-points) and 2.5 min (bands at 1 k-point) on 32 vCPUs.", "Our DFT code, r²SCAN DFPT permittivity and Born charges with their ground state (12 atoms, 3×3×3 k-mesh): 10 min on 4 vCPUs (Intel Xeon 6975P-C).", "Our DFT code, r²SCAN DFPT Γ-point phonons with their ground state (12 atoms, 3×3×3 k-mesh): 84 min on 4 vCPUs (AMD EPYC).", "pydefect, finite-size charge corrections, 6 runs: 2 to 3 s each on 4 vCPUs (Intel Xeon), summing to 14 s.", "Its runs, timed or not, include those on the perfect crystal, and any on an element, but not those behind its hull of competing phases."]}}